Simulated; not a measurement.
{"formula": "Rh4Sn5", "space_group": "Fmmm", "property": "plasma frequency and Fermi velocity", "method": {"name": "r²SCAN", "program": "The DFT code and BoltzTraP2 26.3.1", "known_error": "In our tests on 28 metals, its plasma frequencies missed the measured ones by 13% in the median and were mostly too high, most of all in the magnets Fe and FeSn, at 1.7 and 2.6 times the measured."}, "notes": ["BoltzTraP2 interpolated the bands from 5201 irreducible k-points. The sums over the Fermi surface are at 300 K, without spin–orbit coupling. The plasma frequency is Drude's, unscreened. All electrons are taken to have one mean free path λ, which isn't calculated. Correlations that make electrons heavier are left out."], "caution": "The crystal's structure or ground state is in some doubt; see the notes after the results.", "structure": {"cell": {"a": 5.661, "b": 9.632, "c": 25.737}, "sites": [["Rh", "8f", 0.25, 0.25, 0.25], ["Rh", "8i", 0, 0, 0.0855], ["Rh", "16j", 0.25, 0.25, 0.0815], ["Sn", "8h", 0, 0.162, 0], ["Sn", "8i", 0, 0, 0.284], ["Sn", "8i", 0, 0, 0.4068], ["Sn", "16m", 0, 0.17, 0.1656]], "relaxed_in": "r²SCAN", "starting_structure": "a calculated one from the Open Quantum Materials Database"}, "values": {"plasma_frequency_eV": 3.22, "rms_fermi_velocity_1e5_m_per_s": 4.88, "resistivity_times_mean_free_path_1e-16_ohm_m2": 25.0, "lowest_plasma_frequency_eV": 2.61, "highest_plasma_frequency_eV": 4.12, "resistivity_times_mean_free_path_along_best_axis_1e-16_ohm_m2": 16.6, "resistivity_times_mean_free_path_along_worst_axis_1e-16_ohm_m2": 34.7}, "ground_state": {"method": "r²SCAN", "program": "dft", "energy_above_hull_meV_per_atom": 44, "magnetic_order": "none"}, "notes_on_the_results": {"notes": ["The plasma frequency is 4.12 eV along c, 2.73 along b and 2.61 along a, with a root mean square of 3.22. On their own k-mesh, these sums have 0.33 states per eV and atom at the Fermi level.", "The resistivity times λ is 16.6 × 10⁻¹⁶ Ω m² along c, 32.4 along a and 34.7 along b, with a harmonic mean of 25.0.", "The remaining notes are on the crystal's structure and ground state.", "Learned potentials relaxed some other structures of this formula and put them higher, and DFT didn't calculate them, so one may still be lower."]}, "run_times": {"this_property": ["r²SCAN single point with band energies, 18 runs (18 atoms, 120 k-points): from 19 s (bands at 48 k-points) to 3.9 min (bands at 867 k-points) on 16 vCPUs, summing to 33 min.", "BoltzTraP2, band interpolation and Boltzmann transport, 5 runs (18 atoms, 7 bands): from 3 s (48 irreducible k-points) to 18 s (1,892 irreducible k-points) on 4 vCPUs (AMD EPYC), summing to 33 s.", "BoltzTraP2, band interpolation and Boltzmann transport (18 atoms, 7 bands, 5,201 irreducible k-points): 84 s on 32 vCPUs (Intel Xeon).", "Together these used 9.5 vCPU-hours."]}}